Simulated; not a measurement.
{"formula": "CsSCN", "space_group": "Pnma", "property": "sound speeds, the Debye temperature, and rough estimates of the thermal conductivity", "method": {"name": "Christoffel's equation for sound, starting from the crystal as relaxed in LDA", "program": "dft", "run_in": "LDA", "by_quantity": ["Debye temperature, longitudinal speed of sound, transverse speed of sound: LDA, from the elastic constants"], "in_general": "The elastic constants, from strained cells in the ground state's own method, give the speeds and the Debye temperature. Cahill's model gives the conductivity of a glass, and Slack's formula a rough one for the crystal, with no scattering calculated and the anharmonicity guessed from Poisson's ratio. In our test on 51 measured crystals, with r²SCAN's elastic constants, Slack's was typically off by a factor of 2.6, either way. The ground state's own program gives the stresses. Our own scripts fit the elastic constants to them, and apply the published formulas."}, "caution": "Some of these results are doubtful; see the notes after them.", "structure": {"cell": {"a": 7.658, "b": 6.026, "c": 8.108}, "sites": [["Cs", "4c", 0.1775, 0.25, 0.1096], ["C", "4c", 0.1676, 0.25, 0.563], ["N", "4c", 0.2861, 0.25, 0.4696], ["S", "4c", 0.0098, 0.25, 0.6967]], "relaxed_in": "LDA", "starting_structure": "a calculated one from the Materials Project"}, "values": {"longitudinal_sound_speed_of_a_polycrystal_in_km/s": 2.83, "shear_sound_speed_of_a_polycrystal_in_km/s": 1.31, "Debye_mean_of_the_sound_speeds_in_km/s": 1.41, "highest_sound_speed_in_any_direction_in_km/s": 3.47, "lowest_sound_speed_in_any_direction_in_km/s": 0.85, "acoustic_impedance_of_a_polycrystal_in_MRayl": 9.6, "Debye_temperature_from_the_elastic_constants_in_K": 146, "least_lattice_thermal_conductivity_at_300_K_by_Cahill's_model_in_W/(m_K)": 0.36, "lattice_thermal_conductivity_at_300_K_by_Slack's_formula_in_W/(m_K)": 0.1}, "notes_on_the_results": {"notes": ["Sound, from the elastic constants by the DFT code's LDA: in a polycrystal 2.83 km/s lengthwise and 1.31 in shear, from a bulk modulus of 19.4 GPa, a shear modulus of 5.8 GPa and a density of 3.39 g/cm³. Its acoustic impedance is 9.6 MRayl.", "The three waves' speeds in km/s are 2.61, 1.75 and 1.07 along a; 3.16, 1.07 and 0.85 along b; 3.46, 1.75 and 0.85 along c. Over all directions they range from 0.85 to 3.47.", "Debye temperature: 146 K, from a mean speed of 1.41 km/s, which is over the single crystal's directions and weights the slowest waves most.", "Cahill's model gives 0.36 W/(m K) at 300 K for the conductivity that its lattice would have as a glass, which is roughly the least that it could have.", "Slack's formula gives 0.13 W/(m K) at 300 K, for 16 atoms in the primitive cell and a Grüneisen parameter of 2.25, which is only guessed from Poisson's ratio, 0.36. No scattering of phonons was calculated. That is under the value for a glass, so one of the two estimates has failed here."]}, "run_times": {"this_calculation": ["LDA relaxation in a fixed cell for the elastic constants, 6 runs (16 atoms, 48 k-points): from 6 s to 11 s (both of those: 4 steps) on 16 vCPUs, summing to 49 s.", "LDA relaxation in a fixed cell for the elastic constants (16 atoms, 48 k-points, 1 step): 8 s on 4 vCPUs (Intel Xeon).", "Together these used 14 vCPU-minutes."]}}